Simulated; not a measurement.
{"formula": "BiTeI", "space_group": "P3m1", "property": "relaxed structure and formation energy", "method": {"name": "r²SCAN+rVV10", "program": "dft", "known_error": "On layered crystals in our tests, it missed measured formation enthalpies by 0.08 eV per atom and volumes by 1.9% on average. Its competing phases and elements may have used one too. Put on one zero, their energies agreed within 0.13 meV per atom in nine of ten, but about one magnetic run in fifty ended in another state."}, "notes": ["A learned potential took the relaxation's first steps, and DFT finished it. No distortion of lower symmetry was looked for, except any that an order of spins or orbitals brings, so the crystal may be unstable against one.", "The values with spin–orbit coupling rest on a further run, with no atom moved. All the others leave it out. In our tests on four compounds of Pb, formation energies lay 0.12 eV per atom below measured enthalpies on average without the coupling, and 0.03 below with it.", "The hull is built from a list of measured and predicted phases of these elements, in the same method. Most of those were relaxed by a learned potential and then loosely by DFT, which in a few left the potential's cell as it was.", "Without spin–orbit coupling, which lowers free atoms of Tl, Pb, Bi and Po, the cohesive energy is too high.", "The formation energy is relative to rhombohedral Bi, trigonal Te and solid I₂.", "Its two gaps alone don't show whether spin–orbit coupling has inverted the bands.", "Without spin–orbit coupling, the gap in r²SCAN+rVV10 of a compound of Pb, Bi or Po can be far wider than the real one, as it is in PbTe and Bi₂Te₃.", "With spin–orbit coupling a gap in r²SCAN+rVV10 is usually too narrow, unless the bands are inverted, so it needn't be nearer the real one than the gap without."], "values": {"formation_energy_eV_per_atom": -0.41, "energy_above_hull_meV_per_atom": 0, "cohesive_energy_eV_per_atom": 2.58, "band_gap_eV": 1.47, "gap_is_direct": false, "least_direct_gap_eV": 1.5, "density_g_per_cm3": 6.68, "volume_Å3_per_atom": 38.43, "magnetic_order": "none", "formation_energy_with_spin_orbit_eV_per_atom": -0.335, "band_gap_with_spin_orbit_eV": 0.35, "least_direct_gap_with_spin_orbit_eV": 0.37, "dimensions_of_bonding": 2, "is_polar": true, "nearest_neighbours_Å": {"Bi–Te": 3.04, "Bi–I": 3.28}, "neighbours": {"Bi": "3 Te at 3.04 Å and 3 I at 3.28 Å [BiTe₃I₃ octahedron, angles 83 to 92°]", "Te": "3 Bi at 3.04 Å", "I": "3 Bi at 3.28 Å"}, "lowest_mixture_of_other_formulas": [{"formula": "Bi3TeI7", "space_group": "P3m1", "share_of_atoms": 0.524, "formation_energy_eV_per_atom": -0.481, "structure_is_from": "Alexandria"}, {"formula": "Bi2Te3", "space_group": "R-3m", "share_of_atoms": 0.476, "formation_energy_eV_per_atom": -0.268, "structure_is_from": "the Materials Project"}], "energy_above_that_mixture_meV_per_atom": -31}, "measured": ["Measured on BiTeI (P-3m1): band gap 0.38 eV.", "Measured: band gap 0.36 eV (trigonal polar layered, optical spectroscopy).", "Measured: density 6.91 g/cm³ (experimental density).", "Measured: density 6.91 g/cm³.", "Measured: formation enthalpy -82.58 kJ/mol (298 K, EMF data of Aliev and Babanly 2008).", "Measured: formation enthalpy -82.58 kJ/mol, or -0.2853 eV/atom (298 K, EMF data of Aliev and Babanly 2008).", "Measured: optical gap 0.39 eV (295 K, absorption).", "Measured: optical gap 0.45 eV (295 K, indirect edge, includes energy of participating phonon, absorption edge)."], "structure": {"cell": {"a": 4.357, "c": 7.012}, "sites": [["Bi", "1a", 0, 0, 0], ["Te", "1b", "1/3", "2/3", 0.2426], ["I", "1c", "2/3", "1/3", 0.7005]], "relaxed_in": "r²SCAN+rVV10", "before_relaxation": {"source": "a calculated one from the Materials Project", "space_group": "P3m1", "cell": {"a": 4.396, "c": 7.223}, "sites": [["Bi", "1a", 0, 0, 0], ["Te", "1b", "1/3", "2/3", 0.2345], ["I", "1c", "2/3", "1/3", 0.7102]]}}, "notes_on_the_results": {"notes": ["Through its 3 Te and 3 I, Bi shares edges with 6 Bi.", "The strongest bonds, judged by their lengths, form layers, and the shortest contact between those is Te–I at 4.08 Å.", "Another structure of this formula, one built by analogy with a form of BiTeCl, in space group P6_3mc, lies 1 meV per atom above the crystal, which counts as a tie, and has nearly the same volume.", "The relaxed crystal is itself among the listed phases, one from the Materials Project, and the Materials Project or the COD lists a sample in its space group.", "No moments survive from a start with parallel spins.", "The band gap is indirect, from a point near k = (0.04, 0.02, 0.49) to A. At their nearest, the two edges' k-points lie 0.09 Å⁻¹ apart. The least direct gap lies at A. Here k is in the reciprocal axes of the conventional cell."]}, "run_times": {"relaxation_and_ground_state": ["r²SCAN+rVV10 single point, 2 runs (3 atoms): 6 s (108 k-points, spin-polarised) and 11 s (75 k-points) on 4 vCPUs (AMD EPYC).", "r²SCAN+rVV10 relaxation (3 atoms, 108 k-points, 7 steps): 7 s on 4 vCPUs (AMD EPYC 9R45).", "r²SCAN+rVV10 relaxation (3 atoms, 450 k-points, 4 steps): 11 s on 16 vCPUs (Intel Xeon).", "r²SCAN+rVV10 single point with band energies, 6 runs (3 atoms, 108 k-points): from 2 s (bands at 3 k-points) to 13 s (bands at 68 k-points) on 4 vCPUs, summing to 35 s.", "r²SCAN+rVV10+SOC single point with band energies, 2 runs (3 atoms, 75 k-points): 7 s (bands at 12 k-points) and 8 s (with a search for the band edges over many further k-points) on 4 vCPUs.", "Together these used 7.9 vCPU-minutes."]}}